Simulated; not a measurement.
{"material": "amorphous In₀.₇Hf₀.₃O₁.₆₅ on 4H-SiC", "family": "amorphous insulators on GaN and silicon carbide", "design": {"channel": "4H-SiC", "host": "In", "guest": "Hf", "share": 0.3, "nitrogen": 0}, "what": "one periodic stack of amorphous In₀.₇Hf₀.₃O₁.₆₅ and 4H-SiC(0001), with two interfaces", "formula": "Hf12In28C120H24O78Si120", "method": "Quenched from the melt with the learned potential PET-MAD, and partly relaxed in r²SCAN with the channel's inner planes held. The barriers use this stack's line-up, HSE06 edges for the channel, and dielectric-dependent PBE0 edges for the vibrating glass. The channel is two mirrored halves, whose backs are capped with hydrogen and face each other across a gap.", "check_against_measurements": {"summary": "Barriers for holes were compared with 18 photoemission values from three groups, mostly of simple oxides on GaN. A change of insulator within one group's values was 0.63 eV off, against 1.03 eV for predicting no change, but among the metal oxides alone it was hardly better than predicting no change. Barriers for electrons failed the same check (1.6 eV off, no better than no change), and oxynitrides, the interface's own dipole and the other properties are unchecked.", "properties": {"barrier for holes": {"bar": "missed, with an error in a change of 0.63 eV, where 0.5 was allowed and predicting no change gives 1.03", "least_change_taken_as_resolved": "0.65 eV"}}, "failed": {"barrier for electrons": "an error in a change of 1.63 eV, against a bar of 0.50 and 1.60 for predicting no change"}}, "known_limit": "Against 12 measured cases on GaN and SiC, ten of this method's conduction edges were within about 0.8 eV, as often high as low. MgO's was about 3 eV too low, and that of an oxide of Al and Ti 1.5 eV too high. So a change in the barrier for electrons between insulators was no better than predicting none.", "caveats": ["By our own rule, a cell is partly crystallised if its cations' strongest Bragg peak is over half a perfect crystal's. Glassy ones have 0.15 to 0.4 of it, and some lie between.", "The hybrid's gaps of these glasses can miss those of real films by about 2 eV either way. Silica's is 9.9 eV against a measured 8.9 (Afanas'ev and Stesmans, 2000), and MgO's barriers on GaN are 2.3 eV for holes and 0.1 for electrons, against a measured 1.2 and 2.8 (Supardan and colleagues, 2019)."], "quench_ps": 13.8, "partly_crystallised": false, "strongest_bragg_peak_of_the_cations": 0.312, "barriers_ev": {"electrons": -2.306, "holes": 2.769}, "r2scan_gap_at_one_k_point_ev": 0.343, "largest_force_left_ev_angstrom": 0.527, "structure_from_learned_potential": {"lattice_angstrom": [[9.228, 5.328, 0.0], [-9.228, 5.328, 0.0], [0.0, 0.0, 46.227]], "sites_fractional": [["Si", 0.9976, 0.5, 0.5947], ["Si", 0.1627, 0.8325, 0.5914], ["Si", 0.9938, 0.0023, 0.5924], ["Si", 0.1646, 0.3333, 0.5945], ["Si", 0.329, 0.6648, 0.5919], ["Si", 0.3268, 0.1647, 0.593], ["Si", 0.5, 0.501, 0.5926], ["Si", 0.666, 0.8375, 0.5936], ["Si", 0.4981, 0.0027, 0.5924], ["Si", 0.6643, 0.3338, 0.5933], ["Si", 0.8332, 0.67, 0.5937], ["Si", 0.8318, 0.1681, 0.5948], ["C", 0.1638, 0.6659, 0.579], ["C", 0.3311, 0.0003, 0.5787], ["C", 0.1635, 0.1676, 0.5793], ["C", 0.3322, 0.5001, 0.5795], ["C", 0.497, 0.8339, 0.5797], ["C", 0.4965, 0.3321, 0.5796], ["C", 0.6658, 0.6698, 0.5795], ["C", 0.8289, 0.0018, 0.5791], ["C", 0.6653, 0.168, 0.5797], ["C", 0.8316, 0.5008, 0.58], ["C", 0.998, 0.8357, 0.579], ["C", 0.9982, 0.3339, 0.5802], ["Si", 0.1659, 0.666, 0.5384], ["Si", 0.3331, 0.0002, 0.5383], ["Si", 0.1661, 0.1671, 0.5387], ["Si", 0.333, 0.4998, 0.5387], ["Si", 0.4996, 0.8334, 0.5386], ["Si", 0.4993, 0.333, 0.5387], ["Si", 0.6668, 0.6676, 0.5388], ["Si", 0.8324, 0.0004, 0.5387], ["Si", 0.6669, 0.1671, 0.5388], ["Si", 0.8331, 0.4999, 0.5391], ["Si", 0.9993, 0.8336, 0.5384], ["Si", 0.9995, 0.3332, 0.5393], ["C", 0.1667, 0.5, 0.5249], ["C", 0.3333, 0.8333, 0.5249], ["C", 0.1667, 1.0, 0.5249], ["C", 0.3333, 0.3333, 0.5249], ["C", 0.5, 0.6667, 0.5249], ["C", 0.5, 0.1667, 0.5249], ["C", 0.6667, 0.5, 0.5249], ["C", 0.8333, 0.8333, 0.5249], ["C", 0.6667, 1.0, 0.5249], ["C", 0.8333, 0.3333, 0.5249], ["C", 0.0, 0.6667, 0.5249], ["C", 0.0, 0.1667, 0.5249], ["Si", 0.1667, 0.5, 0.4839], ["Si", 0.3333, 0.8333, 0.4839], ["Si", 0.1667, 1.0, 0.4839], ["Si", 0.3333, 0.3333, 0.4839], ["Si", 0.5, 0.6667, 0.4839], ["Si", 0.5, 0.1667, 0.4839], ["Si", 0.6667, 0.5, 0.4839], ["Si", 0.8333, 0.8333, 0.4839], ["Si", 0.6667, 1.0, 0.4839], ["Si", 0.8333, 0.3333, 0.4839], ["Si", 0.0, 0.6667, 0.4839], ["Si", 0.0, 0.1667, 0.4839], ["C", 0.1667, 0.6667, 0.4702], ["C", 0.3333, 0.0, 0.4702], ["C", 0.1667, 0.1667, 0.4702], ["C", 0.3333, 0.5, 0.4702], ["C", 0.5, 0.8333, 0.4702], ["C", 0.5, 0.3333, 0.4702], ["C", 0.6667, 0.6667, 0.4702], ["C", 0.8333, 0.0, 0.4702], ["C", 0.6667, 0.1667, 0.4702], ["C", 0.8333, 0.5, 0.4702], ["C", 0.0, 0.8333, 0.4702], ["C", 0.0, 0.3333, 0.4702], ["Si", 0.1667, 0.6667, 0.4294], ["Si", 0.3333, 0.0, 0.4294], ["Si", 0.1667, 0.1667, 0.4294], ["Si", 0.3333, 0.5, 0.4294], ["Si", 0.5, 0.8333, 0.4294], ["Si", 0.5, 0.3333, 0.4294], ["Si", 0.6667, 0.6667, 0.4294], ["Si", 0.8333, 0.0, 0.4294], ["Si", 0.6667, 0.1667, 0.4294], ["Si", 0.8333, 0.5, 0.4294], ["Si", 0.0, 0.8333, 0.4294], ["Si", 0.0, 0.3333, 0.4294], ["C", 1.0, 0.5, 0.4159], ["C", 0.1667, 0.8333, 0.4159], ["C", 0.0, 0.0, 0.4159], ["C", 0.1667, 0.3333, 0.4159], ["C", 0.3333, 0.6667, 0.4159], ["C", 0.3333, 0.1667, 0.4159], ["C", 0.5, 0.5, 0.4159], ["C", 0.6667, 0.8333, 0.4159], ["C", 0.5, 1.0, 0.4159], ["C", 0.6667, 0.3333, 0.4159], ["C", 0.8333, 0.6667, 0.4159], ["C", 0.8333, 0.1667, 0.4159], ["Si", 1.0, 0.5, 0.375], ["Si", 0.1667, 0.8333, 0.375], ["Si", 0.0, 0.0, 0.375], ["Si", 0.1667, 0.3333, 0.375], ["Si", 0.3333, 0.6667, 0.375], ["Si", 0.3333, 0.1667, 0.375], ["Si", 0.5, 0.5, 0.375], ["Si", 0.6667, 0.8333, 0.375], ["Si", 0.5, 1.0, 0.375], ["Si", 0.6667, 0.3333, 0.375], ["Si", 0.8333, 0.6667, 0.375], ["Si", 0.8333, 0.1667, 0.375], ["C", 0.1667, 0.6667, 0.3613], ["C", 0.3333, 0.0, 0.3613], ["C", 0.1667, 0.1667, 0.3613], ["C", 0.3333, 0.5, 0.3613], ["C", 0.5, 0.8333, 0.3613], ["C", 0.5, 0.3333, 0.3613], ["C", 0.6667, 0.6667, 0.3613], ["C", 0.8333, 0.0, 0.3613], ["C", 0.6667, 0.1667, 0.3613], ["C", 0.8333, 0.5, 0.3613], ["C", 0.0, 0.8333, 0.3613], ["C", 0.0, 0.3333, 0.3613], ["H", 0.1667, 0.6667, 0.3382], ["H", 0.3333, 0.0, 0.3382], ["H", 0.1667, 0.1667, 0.3382], ["H", 0.3333, 0.5, 0.3382], ["H", 0.5, 0.8333, 0.3382], ["H", 0.5, 0.3333, 0.3382], ["H", 0.6667, 0.6667, 0.3382], ["H", 0.8333, 0.0, 0.3382], ["H", 0.6667, 0.1667, 0.3382], ["H", 0.8333, 0.5, 0.3382], ["H", 0.0, 0.8333, 0.3382], ["H", 0.0, 0.3333, 0.3382], ["Si", 0.0033, 0.5033, 0.9993], ["Si", 0.1648, 0.8366, 0.0003], ["Si", 0.0004, 0.0063, 0.0007], ["Si", 0.1693, 0.3367, 0.0009], ["Si", 0.3341, 0.6725, 0.9998], ["Si", 0.3335, 0.1634, 0.9963], ["Si", 0.503, 0.5009, 0.9998], ["Si", 0.6661, 0.8322, 0.9997], ["Si", 0.4998, 0.0018, 0.0002], ["Si", 0.6702, 0.3364, 0.9985], ["Si", 0.8345, 0.6681, 0.0014], ["Si", 0.8328, 0.1666, 0.9997], ["C", 0.167, 0.6704, 0.0136], ["C", 0.3333, 0.0011, 0.0133], ["C", 0.1706, 0.1695, 0.0131], ["C", 0.3363, 0.5041, 0.0132], ["C", 0.5016, 0.8362, 0.0138], ["C", 0.5001, 0.3318, 0.0119], ["C", 0.6669, 0.6667, 0.014], ["C", 0.8323, 0.0013, 0.0137], ["C", 0.6678, 0.1694, 0.013], ["C", 0.8348, 0.5011, 0.0137], ["C", 0.9993, 0.8374, 0.014], ["C", 0.0002, 0.3337, 0.0134], ["Si", 0.1667, 0.6675, 0.0542], ["Si", 0.3334, 0.0005, 0.054], ["Si", 0.168, 0.1671, 0.054], ["Si", 0.3341, 0.5009, 0.0542], ["Si", 0.5002, 0.8339, 0.0543], ["Si", 0.4998, 0.3325, 0.0535], ["Si", 0.6664, 0.6665, 0.0545], ["Si", 0.833, 0.0003, 0.0544], ["Si", 0.667, 0.1674, 0.0541], ["Si", 0.8334, 0.4998, 0.0542], ["Si", 0.9999, 0.8341, 0.0546], ["Si", 0.9997, 0.3332, 0.0542], ["C", 0.1667, 0.5, 0.068], ["C", 0.3333, 0.8333, 0.068], ["C", 0.1667, 1.0, 0.068], ["C", 0.3333, 0.3333, 0.068], ["C", 0.5, 0.6667, 0.068], ["C", 0.5, 0.1667, 0.068], ["C", 0.6667, 0.5, 0.068], ["C", 0.8333, 0.8333, 0.068], ["C", 0.6667, 1.0, 0.068], ["C", 0.8333, 0.3333, 0.068], ["C", 0.0, 0.6667, 0.068], ["C", 0.0, 0.1667, 0.068], ["Si", 0.1667, 0.5, 0.1089], ["Si", 0.3333, 0.8333, 0.1089], ["Si", 0.1667, 1.0, 0.1089], ["Si", 0.3333, 0.3333, 0.1089], ["Si", 0.5, 0.6667, 0.1089], ["Si", 0.5, 0.1667, 0.1089], ["Si", 0.6667, 0.5, 0.1089], ["Si", 0.8333, 0.8333, 0.1089], ["Si", 0.6667, 1.0, 0.1089], ["Si", 0.8333, 0.3333, 0.1089], ["Si", 0.0, 0.6667, 0.1089], ["Si", 0.0, 0.1667, 0.1089], ["C", 0.1667, 0.6667, 0.1226], ["C", 0.3333, 0.0, 0.1226], ["C", 0.1667, 0.1667, 0.1226], ["C", 0.3333, 0.5, 0.1226], ["C", 0.5, 0.8333, 0.1226], ["C", 0.5, 0.3333, 0.1226], ["C", 0.6667, 0.6667, 0.1226], ["C", 0.8333, 0.0, 0.1226], ["C", 0.6667, 0.1667, 0.1226], ["C", 0.8333, 0.5, 0.1226], ["C", 0.0, 0.8333, 0.1226], ["C", 0.0, 0.3333, 0.1226], ["Si", 0.1667, 0.6667, 0.1634], ["Si", 0.3333, 0.0, 0.1634], ["Si", 0.1667, 0.1667, 0.1634], ["Si", 0.3333, 0.5, 0.1634], ["Si", 0.5, 0.8333, 0.1634], ["Si", 0.5, 0.3333, 0.1634], ["Si", 0.6667, 0.6667, 0.1634], ["Si", 0.8333, 0.0, 0.1634], ["Si", 0.6667, 0.1667, 0.1634], ["Si", 0.8333, 0.5, 0.1634], ["Si", 0.0, 0.8333, 0.1634], ["Si", 0.0, 0.3333, 0.1634], ["C", 1.0, 0.5, 0.1769], ["C", 0.1667, 0.8333, 0.1769], ["C", 0.0, 0.0, 0.1769], ["C", 0.1667, 0.3333, 0.1769], ["C", 0.3333, 0.6667, 0.1769], ["C", 0.3333, 0.1667, 0.1769], ["C", 0.5, 0.5, 0.1769], ["C", 0.6667, 0.8333, 0.1769], ["C", 0.5, 1.0, 0.1769], ["C", 0.6667, 0.3333, 0.1769], ["C", 0.8333, 0.6667, 0.1769], ["C", 0.8333, 0.1667, 0.1769], ["Si", 1.0, 0.5, 0.2179], ["Si", 0.1667, 0.8333, 0.2179], ["Si", 0.0, 0.0, 0.2179], ["Si", 0.1667, 0.3333, 0.2179], ["Si", 0.3333, 0.6667, 0.2179], ["Si", 0.3333, 0.1667, 0.2179], ["Si", 0.5, 0.5, 0.2179], ["Si", 0.6667, 0.8333, 0.2179], ["Si", 0.5, 1.0, 0.2179], ["Si", 0.6667, 0.3333, 0.2179], ["Si", 0.8333, 0.6667, 0.2179], ["Si", 0.8333, 0.1667, 0.2179], ["C", 0.1667, 0.6667, 0.2315], ["C", 0.3333, 0.0, 0.2315], ["C", 0.1667, 0.1667, 0.2315], ["C", 0.3333, 0.5, 0.2315], ["C", 0.5, 0.8333, 0.2315], ["C", 0.5, 0.3333, 0.2315], ["C", 0.6667, 0.6667, 0.2315], ["C", 0.8333, 0.0, 0.2315], ["C", 0.6667, 0.1667, 0.2315], ["C", 0.8333, 0.5, 0.2315], ["C", 0.0, 0.8333, 0.2315], ["C", 0.0, 0.3333, 0.2315], ["H", 0.1667, 0.6667, 0.2547], ["H", 0.3333, 0.0, 0.2547], ["H", 0.1667, 0.1667, 0.2547], ["H", 0.3333, 0.5, 0.2547], ["H", 0.5, 0.8333, 0.2547], ["H", 0.5, 0.3333, 0.2547], ["H", 0.6667, 0.6667, 0.2547], ["H", 0.8333, 0.0, 0.2547], ["H", 0.6667, 0.1667, 0.2547], ["H", 0.8333, 0.5, 0.2547], ["H", 0.0, 0.8333, 0.2547], ["H", 0.0, 0.3333, 0.2547], ["O", 0.8289, 0.168, 0.6297], ["In", 0.4667, 0.2712, 0.8172], ["O", 0.6474, 0.6567, 0.6823], ["O", 0.1738, 0.3381, 0.6293], ["O", 0.2703, 0.3621, 0.911], ["O", 0.1764, 0.3432, 0.9654], ["O", 0.6958, 0.264, 0.7437], ["In", 0.6451, 0.9706, 0.9389], ["O", 0.2068, 0.7054, 0.6883], ["In", 0.6925, 0.5138, 0.6542], ["O", 0.9787, 0.0048, 0.6273], ["O", 0.8388, 0.6742, 0.9658], ["Hf", 0.2183, 0.5247, 0.7714], ["O", 0.8853, 0.6188, 0.7899], ["O", 0.01, 0.5038, 0.9647], ["O", 0.0426, 0.1206, 0.86], ["O", 0.13, 0.661, 0.8654], ["In", 0.3579, 0.5381, 0.9409], ["O", 0.2801, 0.986, 0.6778], ["In", 0.6797, 0.3476, 0.8756], ["In", 0.4775, 0.1743, 0.6566], ["O", 0.5053, 0.9051, 0.7346], ["O", 0.4667, 0.9155, 0.9106], ["Hf", 0.0906, 0.2045, 0.9315], ["O", 0.388, 0.5658, 0.7422], ["In", 0.1562, 0.2962, 0.8339], ["In", 0.3273, 0.9752, 0.934], ["O", 0.7148, 0.78, 0.7994], ["In", 0.484, 0.0733, 0.7517], ["O", 0.1143, 0.9371, 0.7918], ["O", 0.1048, 0.8054, 0.9118], ["Hf", 0.3699, 0.7128, 0.7138], ["O", 0.2228, 0.2456, 0.7268], ["O", 0.3342, 0.6804, 0.9648], ["O", 0.3297, 0.5324, 0.6853], ["O", 0.6756, 0.0447, 0.7828], ["O", 0.4928, 0.6431, 0.9056], ["O", 0.2073, 0.3302, 0.7894], ["O", 0.2523, 0.9602, 0.7417], ["O", 0.9554, 0.8108, 0.8571], ["In", 0.1093, 0.9703, 0.6513], ["In", 0.0241, 0.237, 0.7212], ["Hf", 0.2574, 0.6619, 0.8373], ["O", 0.8277, 0.1606, 0.9635], ["O", 0.4956, 0.0065, 0.6285], ["O", 0.6081, 0.6282, 0.8553], ["In", 0.1849, 0.1245, 0.7663], ["O", 0.6745, 0.9504, 0.8568], ["Hf", 0.9611, 0.6569, 0.8835], ["O", 0.9732, 0.7231, 0.7378], ["O", 0.2813, 0.5035, 0.8525], ["O", 0.3117, 0.1479, 0.6283], ["O", 0.4153, 0.1923, 0.776], ["O", 0.8382, 0.6771, 0.6284], ["In", 0.7842, 0.6648, 0.8268], ["In", 0.8642, 0.141, 0.8739], ["O", 0.497, 0.8321, 0.6778], ["O", 0.1612, 0.8319, 0.627], ["In", 0.126, 0.4581, 0.6566], ["In", 0.3269, 0.8359, 0.6519], ["O", 0.8197, 0.5353, 0.6926], ["Hf", 0.5693, 0.6278, 0.772], ["O", 0.6848, 0.3473, 0.9627], ["O", 0.6536, 0.3314, 0.6288], ["O", 0.1511, 0.8471, 0.965], ["O", 0.6269, 0.1488, 0.6815], ["O", 0.4161, 0.8662, 0.8369], ["O", 0.3379, 0.0395, 0.8848], ["Hf", 0.4279, 0.469, 0.8785], ["O", 0.2158, 0.6869, 0.7449], ["In", 0.8974, 0.2145, 0.7885], ["O", 0.0931, 0.0356, 0.9149], ["In", 0.8668, 0.3448, 0.9383], ["O", 0.5103, 0.5054, 0.628], ["O", 0.9788, 0.2772, 0.9104], ["O", 0.9975, 0.3722, 0.6931], ["In", 0.7056, 0.0228, 0.6612], ["O", 0.8278, 0.0662, 0.702], ["O", 0.4997, 0.0059, 0.9647], ["Hf", 0.0856, 0.758, 0.7751], ["O", 0.8378, 0.476, 0.9096], ["O", 0.8182, 0.5216, 0.8515], ["O", 0.942, 0.2686, 0.8308], ["O", 0.6196, 0.5134, 0.7387], ["O", 0.6577, 0.8444, 0.6293], ["In", 0.6976, 0.7913, 0.8866], ["O", 0.9854, 0.8563, 0.6901], ["In", 0.6009, 0.8776, 0.8151], ["In", 0.4178, 0.4177, 0.7097], ["O", 0.5511, 0.4028, 0.8998], ["O", 0.6923, 0.1726, 0.8915], ["O", 0.801, 0.9814, 0.9097], ["O", 0.4187, 0.6594, 0.7957], ["O", 0.0012, 0.0177, 0.965], ["In", 0.7295, 0.9773, 0.7414], ["O", 0.0041, 0.5071, 0.6296], ["O", 0.5099, 0.5035, 0.9639], ["O", 0.9523, 0.0942, 0.7587], ["O", 0.0138, 0.381, 0.758], ["O", 0.6993, 0.7731, 0.7406], ["In", 0.7276, 0.4427, 0.7671], ["O", 0.5954, 0.4793, 0.7976], ["O", 0.8191, 0.7143, 0.9109], ["O", 0.3235, 0.6605, 0.6285], ["O", 0.5674, 0.1906, 0.8423], ["O", 0.3274, 0.1473, 0.9611], ["O", 0.3466, 0.2923, 0.8484], ["Hf", 0.7958, 0.6963, 0.7117], ["In", 0.1376, 0.0034, 0.8725], ["In", 0.7857, 0.3311, 0.7005], ["O", 0.1498, 0.6288, 0.7998], ["Hf", 0.143, 0.8316, 0.7091], ["O", 0.6657, 0.8264, 0.9648], ["In", 0.6782, 0.513, 0.9365], ["Hf", 0.503, 0.0119, 0.8716], ["O", 0.5174, 0.3508, 0.6815], ["In", 0.5003, 0.6615, 0.653], ["Hf", 0.9839, 0.8468, 0.9394]]}, "structure_after_r2scan": {"lattice_angstrom": [[9.228, 5.328, 0.0], [-9.228, 5.328, 0.0], [0.0, 0.0, 46.227]], "sites_fractional": [["Si", 0.999, 0.4973, 0.5948], ["Si", 0.1642, 0.829, 0.591], ["Si", 0.9944, 0.0004, 0.5923], ["Si", 0.1662, 0.3295, 0.5938], ["Si", 0.3306, 0.6612, 0.5916], ["Si", 0.3272, 0.1619, 0.5925], ["Si", 0.5017, 0.4975, 0.5925], ["Si", 0.6672, 0.8343, 0.5932], ["Si", 0.4993, 0.9998, 0.5921], ["Si", 0.6651, 0.3301, 0.5928], ["Si", 0.8348, 0.6681, 0.5936], ["Si", 0.832, 0.1655, 0.5951], ["C", 0.1649, 0.6627, 0.5791], ["C", 0.3322, 0.9976, 0.5789], ["C", 0.1639, 0.1645, 0.579], ["C", 0.3337, 0.4971, 0.5795], ["C", 0.498, 0.8313, 0.5798], ["C", 0.4975, 0.3293, 0.5796], ["C", 0.667, 0.6672, 0.5796], ["C", 0.8295, 0.0, 0.5793], ["C", 0.6663, 0.1652, 0.5797], ["C", 0.8327, 0.4987, 0.5804], ["C", 0.9994, 0.8339, 0.5792], ["C", 0.9989, 0.3312, 0.5806], ["Si", 0.166, 0.6654, 0.5383], ["Si", 0.3333, 0.9998, 0.5381], ["Si", 0.1661, 0.1664, 0.5384], ["Si", 0.3333, 0.4993, 0.5385], ["Si", 0.4997, 0.833, 0.5385], ["Si", 0.4994, 0.3325, 0.5385], ["Si", 0.667, 0.6671, 0.5386], ["Si", 0.8326, 0.0003, 0.5385], ["Si", 0.667, 0.1665, 0.5386], ["Si", 0.8334, 0.4996, 0.539], ["Si", 0.9996, 0.8335, 0.5384], ["Si", 0.9994, 0.3326, 0.5393], ["C", 0.1667, 0.5, 0.5249], ["C", 0.3333, 0.8333, 0.5249], ["C", 0.1667, 1.0, 0.5249], ["C", 0.3333, 0.3333, 0.5249], ["C", 0.5, 0.6667, 0.5249], ["C", 0.5, 0.1667, 0.5249], ["C", 0.6667, 0.5, 0.5249], ["C", 0.8333, 0.8333, 0.5249], ["C", 0.6667, 1.0, 0.5249], ["C", 0.8333, 0.3333, 0.5249], ["C", 0.0, 0.6667, 0.5249], ["C", 0.0, 0.1667, 0.5249], ["Si", 0.1667, 0.5, 0.4839], ["Si", 0.3333, 0.8333, 0.4839], ["Si", 0.1667, 1.0, 0.4839], ["Si", 0.3333, 0.3333, 0.4839], ["Si", 0.5, 0.6667, 0.4839], ["Si", 0.5, 0.1667, 0.4839], ["Si", 0.6667, 0.5, 0.4839], ["Si", 0.8333, 0.8333, 0.4839], ["Si", 0.6667, 1.0, 0.4839], ["Si", 0.8333, 0.3333, 0.4839], ["Si", 0.0, 0.6667, 0.4839], ["Si", 0.0, 0.1667, 0.4839], ["C", 0.1667, 0.6667, 0.4702], ["C", 0.3333, 0.0, 0.4702], ["C", 0.1667, 0.1667, 0.4702], ["C", 0.3333, 0.5, 0.4702], ["C", 0.5, 0.8333, 0.4702], ["C", 0.5, 0.3333, 0.4702], ["C", 0.6667, 0.6667, 0.4702], ["C", 0.8333, 0.0, 0.4702], ["C", 0.6667, 0.1667, 0.4702], ["C", 0.8333, 0.5, 0.4702], ["C", 0.0, 0.8333, 0.4702], ["C", 0.0, 0.3333, 0.4702], ["Si", 0.1667, 0.6667, 0.4294], ["Si", 0.3333, 0.0, 0.4294], ["Si", 0.1667, 0.1667, 0.4294], ["Si", 0.3333, 0.5, 0.4294], ["Si", 0.5, 0.8333, 0.4294], ["Si", 0.5, 0.3333, 0.4294], ["Si", 0.6667, 0.6667, 0.4294], ["Si", 0.8333, 0.0, 0.4294], ["Si", 0.6667, 0.1667, 0.4294], ["Si", 0.8333, 0.5, 0.4294], ["Si", 0.0, 0.8333, 0.4294], ["Si", 0.0, 0.3333, 0.4294], ["C", 1.0, 0.5, 0.4159], ["C", 0.1667, 0.8333, 0.4159], ["C", 0.0, 0.0, 0.4159], ["C", 0.1667, 0.3333, 0.4159], ["C", 0.3333, 0.6667, 0.4159], ["C", 0.3333, 0.1667, 0.4159], ["C", 0.5, 0.5, 0.4159], ["C", 0.6667, 0.8333, 0.4159], ["C", 0.5, 1.0, 0.4159], ["C", 0.6667, 0.3333, 0.4159], ["C", 0.8333, 0.6667, 0.4159], ["C", 0.8333, 0.1667, 0.4159], ["Si", 1.0, 0.5, 0.375], ["Si", 0.1667, 0.8333, 0.375], ["Si", 0.0, 0.0, 0.375], ["Si", 0.1667, 0.3333, 0.375], ["Si", 0.3333, 0.6667, 0.375], ["Si", 0.3333, 0.1667, 0.375], ["Si", 0.5, 0.5, 0.375], ["Si", 0.6667, 0.8333, 0.375], ["Si", 0.5, 1.0, 0.375], ["Si", 0.6667, 0.3333, 0.375], ["Si", 0.8333, 0.6667, 0.375], ["Si", 0.8333, 0.1667, 0.375], ["C", 0.1667, 0.6667, 0.3613], ["C", 0.3333, 0.0, 0.3613], ["C", 0.1667, 0.1667, 0.3613], ["C", 0.3333, 0.5, 0.3613], ["C", 0.5, 0.8333, 0.3613], ["C", 0.5, 0.3333, 0.3613], ["C", 0.6667, 0.6667, 0.3613], ["C", 0.8333, 0.0, 0.3613], ["C", 0.6667, 0.1667, 0.3613], ["C", 0.8333, 0.5, 0.3613], ["C", 0.0, 0.8333, 0.3613], ["C", 0.0, 0.3333, 0.3613], ["H", 0.1667, 0.6667, 0.3382], ["H", 0.3333, 0.0, 0.3382], ["H", 0.1667, 0.1667, 0.3382], ["H", 0.3333, 0.5, 0.3382], ["H", 0.5, 0.8333, 0.3382], ["H", 0.5, 0.3333, 0.3382], ["H", 0.6667, 0.6667, 0.3382], ["H", 0.8333, 0.0, 0.3382], ["H", 0.6667, 0.1667, 0.3382], ["H", 0.8333, 0.5, 0.3382], ["H", 0.0, 0.8333, 0.3382], ["H", 0.0, 0.3333, 0.3382], ["Si", 0.9988, 0.5038, 0.9999], ["Si", 0.1645, 0.8375, 0.0003], ["Si", 0.0001, 0.0037, 0.0004], ["Si", 0.1633, 0.3359, 0.0006], ["Si", 0.3299, 0.6702, 0.999], ["Si", 0.3318, 0.1712, 0.9991], ["Si", 0.5035, 0.4997, 0.0001], ["Si", 0.6608, 0.8286, 0.9996], ["Si", 0.4984, 0.0011, 0.9986], ["Si", 0.6682, 0.334, 0.9994], ["Si", 0.8336, 0.6695, 0.0015], ["Si", 0.8295, 0.1645, 0.0], ["C", 0.1659, 0.6704, 0.0133], ["C", 0.3332, 0.0035, 0.0125], ["C", 0.1656, 0.1701, 0.0138], ["C", 0.3343, 0.5032, 0.0121], ["C", 0.4973, 0.8343, 0.0131], ["C", 0.5004, 0.3332, 0.0133], ["C", 0.6657, 0.6668, 0.0141], ["C", 0.83, 0.9981, 0.0128], ["C", 0.6647, 0.166, 0.013], ["C", 0.8325, 0.502, 0.0139], ["C", 0.9995, 0.8369, 0.0141], ["C", 0.9963, 0.3339, 0.0134], ["Si", 0.1667, 0.6676, 0.0543], ["Si", 0.3337, 0.0007, 0.0539], ["Si", 0.1665, 0.1672, 0.0544], ["Si", 0.3339, 0.5009, 0.0539], ["Si", 0.4993, 0.8335, 0.054], ["Si", 0.5001, 0.3331, 0.0542], ["Si", 0.6663, 0.6666, 0.0546], ["Si", 0.8324, 0.9994, 0.0541], ["Si", 0.666, 0.1663, 0.0541], ["Si", 0.833, 0.5, 0.0544], ["Si", 0.0, 0.8339, 0.0547], ["Si", 0.9988, 0.333, 0.0543], ["C", 0.1667, 0.5, 0.068], ["C", 0.3333, 0.8333, 0.068], ["C", 0.1667, 1.0, 0.068], ["C", 0.3333, 0.3333, 0.068], ["C", 0.5, 0.6667, 0.068], ["C", 0.5, 0.1667, 0.068], ["C", 0.6667, 0.5, 0.068], ["C", 0.8333, 0.8333, 0.068], ["C", 0.6667, 1.0, 0.068], ["C", 0.8333, 0.3333, 0.068], ["C", 0.0, 0.6667, 0.068], ["C", 0.0, 0.1667, 0.068], ["Si", 0.1667, 0.5, 0.1089], ["Si", 0.3333, 0.8333, 0.1089], ["Si", 0.1667, 1.0, 0.1089], ["Si", 0.3333, 0.3333, 0.1089], ["Si", 0.5, 0.6667, 0.1089], ["Si", 0.5, 0.1667, 0.1089], ["Si", 0.6667, 0.5, 0.1089], ["Si", 0.8333, 0.8333, 0.1089], ["Si", 0.6667, 1.0, 0.1089], ["Si", 0.8333, 0.3333, 0.1089], ["Si", 0.0, 0.6667, 0.1089], ["Si", 0.0, 0.1667, 0.1089], ["C", 0.1667, 0.6667, 0.1226], ["C", 0.3333, 0.0, 0.1226], ["C", 0.1667, 0.1667, 0.1226], ["C", 0.3333, 0.5, 0.1226], ["C", 0.5, 0.8333, 0.1226], ["C", 0.5, 0.3333, 0.1226], ["C", 0.6667, 0.6667, 0.1226], ["C", 0.8333, 0.0, 0.1226], ["C", 0.6667, 0.1667, 0.1226], ["C", 0.8333, 0.5, 0.1226], ["C", 0.0, 0.8333, 0.1226], ["C", 0.0, 0.3333, 0.1226], ["Si", 0.1667, 0.6667, 0.1634], ["Si", 0.3333, 0.0, 0.1634], ["Si", 0.1667, 0.1667, 0.1634], ["Si", 0.3333, 0.5, 0.1634], ["Si", 0.5, 0.8333, 0.1634], ["Si", 0.5, 0.3333, 0.1634], ["Si", 0.6667, 0.6667, 0.1634], ["Si", 0.8333, 0.0, 0.1634], ["Si", 0.6667, 0.1667, 0.1634], ["Si", 0.8333, 0.5, 0.1634], ["Si", 0.0, 0.8333, 0.1634], ["Si", 0.0, 0.3333, 0.1634], ["C", 1.0, 0.5, 0.1769], ["C", 0.1667, 0.8333, 0.1769], ["C", 0.0, 0.0, 0.1769], ["C", 0.1667, 0.3333, 0.1769], ["C", 0.3333, 0.6667, 0.1769], ["C", 0.3333, 0.1667, 0.1769], ["C", 0.5, 0.5, 0.1769], ["C", 0.6667, 0.8333, 0.1769], ["C", 0.5, 1.0, 0.1769], ["C", 0.6667, 0.3333, 0.1769], ["C", 0.8333, 0.6667, 0.1769], ["C", 0.8333, 0.1667, 0.1769], ["Si", 1.0, 0.5, 0.2179], ["Si", 0.1667, 0.8333, 0.2179], ["Si", 0.0, 0.0, 0.2179], ["Si", 0.1667, 0.3333, 0.2179], ["Si", 0.3333, 0.6667, 0.2179], ["Si", 0.3333, 0.1667, 0.2179], ["Si", 0.5, 0.5, 0.2179], ["Si", 0.6667, 0.8333, 0.2179], ["Si", 0.5, 1.0, 0.2179], ["Si", 0.6667, 0.3333, 0.2179], ["Si", 0.8333, 0.6667, 0.2179], ["Si", 0.8333, 0.1667, 0.2179], ["C", 0.1667, 0.6667, 0.2315], ["C", 0.3333, 0.0, 0.2315], ["C", 0.1667, 0.1667, 0.2315], ["C", 0.3333, 0.5, 0.2315], ["C", 0.5, 0.8333, 0.2315], ["C", 0.5, 0.3333, 0.2315], ["C", 0.6667, 0.6667, 0.2315], ["C", 0.8333, 0.0, 0.2315], ["C", 0.6667, 0.1667, 0.2315], ["C", 0.8333, 0.5, 0.2315], ["C", 0.0, 0.8333, 0.2315], ["C", 0.0, 0.3333, 0.2315], ["H", 0.1667, 0.6667, 0.2547], ["H", 0.3333, 0.0, 0.2547], ["H", 0.1667, 0.1667, 0.2547], ["H", 0.3333, 0.5, 0.2547], ["H", 0.5, 0.8333, 0.2547], ["H", 0.5, 0.3333, 0.2547], ["H", 0.6667, 0.6667, 0.2547], ["H", 0.8333, 0.0, 0.2547], ["H", 0.6667, 0.1667, 0.2547], ["H", 0.8333, 0.5, 0.2547], ["H", 0.0, 0.8333, 0.2547], ["H", 0.0, 0.3333, 0.2547], ["O", 0.8264, 0.1651, 0.6305], ["In", 0.5018, 0.2283, 0.817], ["O", 0.6513, 0.6401, 0.6841], ["O", 0.1771, 0.3282, 0.6288], ["O", 0.3306, 0.378, 0.9142], ["O", 0.1551, 0.3376, 0.9649], ["O", 0.729, 0.2479, 0.7407], ["In", 0.6835, 0.978, 0.937], ["O", 0.2222, 0.705, 0.69], ["In", 0.7027, 0.5065, 0.6534], ["O", 0.9785, 0.0033, 0.6273], ["O", 0.8408, 0.6802, 0.9658], ["Hf", 0.2444, 0.4989, 0.7716], ["O", 0.9051, 0.5769, 0.789], ["O", 0.0035, 0.5115, 0.9651], ["O", 0.0775, 0.0747, 0.8578], ["O", 0.1663, 0.6431, 0.8659], ["In", 0.4206, 0.5899, 0.9393], ["O", 0.2843, 0.9794, 0.6752], ["In", 0.7134, 0.3033, 0.8794], ["In", 0.4792, 0.1663, 0.6551], ["O", 0.5263, 0.8898, 0.7353], ["O", 0.488, 0.8574, 0.9112], ["Hf", 0.1864, 0.2056, 0.9367], ["O", 0.4122, 0.5523, 0.7414], ["In", 0.1958, 0.2621, 0.8348], ["In", 0.3242, 0.8808, 0.9336], ["O", 0.7421, 0.7447, 0.8002], ["In", 0.512, 0.0784, 0.7359], ["O", 0.1554, 0.9088, 0.7884], ["O", 0.1184, 0.7789, 0.9119], ["Hf", 0.3844, 0.7021, 0.7144], ["O", 0.2482, 0.2373, 0.725], ["O", 0.3213, 0.6753, 0.9627], ["O", 0.3405, 0.5273, 0.685], ["O", 0.7325, 0.0227, 0.7849], ["O", 0.5415, 0.628, 0.9032], ["O", 0.2265, 0.2936, 0.7891], ["O", 0.285, 0.9749, 0.7347], ["O", 0.9658, 0.7692, 0.8584], ["In", 0.1089, 0.9604, 0.6493], ["In", 0.045, 0.2208, 0.72], ["Hf", 0.287, 0.6266, 0.8379], ["O", 0.8245, 0.156, 0.9638], ["O", 0.4993, 0.0019, 0.6287], ["O", 0.635, 0.5948, 0.854], ["In", 0.2212, 0.1037, 0.7634], ["O", 0.7225, 0.9274, 0.8582], ["Hf", 0.9835, 0.6154, 0.8842], ["O", 0.9971, 0.7133, 0.7372], ["O", 0.3084, 0.4688, 0.8541], ["O", 0.3118, 0.144, 0.628], ["O", 0.4601, 0.173, 0.7735], ["O", 0.8426, 0.677, 0.6287], ["In", 0.8054, 0.6179, 0.8268], ["In", 0.9151, 0.1043, 0.8785], ["O", 0.5048, 0.8251, 0.6775], ["O", 0.163, 0.8227, 0.6268], ["In", 0.1351, 0.4527, 0.655], ["In", 0.3309, 0.8264, 0.6512], ["O", 0.8321, 0.5198, 0.6914], ["Hf", 0.5933, 0.6011, 0.773], ["O", 0.6782, 0.334, 0.9644], ["O", 0.6576, 0.3228, 0.6287], ["O", 0.1567, 0.8479, 0.9645], ["O", 0.6154, 0.1309, 0.6858], ["O", 0.4579, 0.8256, 0.8384], ["O", 0.3643, 0.9879, 0.8846], ["Hf", 0.4655, 0.4411, 0.879], ["O", 0.2358, 0.6647, 0.7472], ["In", 0.9543, 0.1835, 0.7895], ["O", 0.1349, 0.0247, 0.9148], ["In", 0.9593, 0.343, 0.9395], ["O", 0.5154, 0.4982, 0.6281], ["O", 0.0323, 0.2397, 0.9123], ["O", 0.0181, 0.3611, 0.6925], ["In", 0.7063, 0.0122, 0.6609], ["O", 0.8349, 0.0634, 0.702], ["O", 0.4999, 0.9968, 0.9626], ["Hf", 0.1025, 0.7182, 0.7746], ["O", 0.8857, 0.4325, 0.9084], ["O", 0.8401, 0.4774, 0.8525], ["O", 0.9856, 0.239, 0.8321], ["O", 0.6434, 0.494, 0.7392], ["O", 0.6616, 0.8389, 0.6292], ["In", 0.7418, 0.7622, 0.8841], ["O", 0.9868, 0.8447, 0.6894], ["In", 0.6504, 0.8611, 0.8165], ["In", 0.4351, 0.4151, 0.7079], ["O", 0.5858, 0.3716, 0.9001], ["O", 0.7192, 0.1189, 0.8956], ["O", 0.8391, 0.9315, 0.9131], ["O", 0.4374, 0.6159, 0.7964], ["O", 0.0099, 0.0081, 0.9646], ["In", 0.7525, 0.9615, 0.7419], ["O", 0.0058, 0.5018, 0.6301], ["O", 0.5181, 0.5006, 0.9642], ["O", 0.988, 0.0656, 0.7552], ["O", 0.0428, 0.3524, 0.7577], ["O", 0.7181, 0.7548, 0.742], ["In", 0.7349, 0.4035, 0.7667], ["O", 0.6173, 0.4453, 0.7984], ["O", 0.8405, 0.6672, 0.9106], ["O", 0.3276, 0.6527, 0.6286], ["O", 0.598, 0.1505, 0.845], ["O", 0.32, 0.1811, 0.9641], ["O", 0.3894, 0.2661, 0.848], ["Hf", 0.8075, 0.6761, 0.7122], ["In", 0.1649, 0.9576, 0.8741], ["In", 0.8073, 0.3167, 0.6974], ["O", 0.1745, 0.5956, 0.8011], ["Hf", 0.152, 0.8315, 0.707], ["O", 0.6439, 0.8099, 0.9644], ["In", 0.6909, 0.4924, 0.9386], ["Hf", 0.5335, 0.969, 0.8728], ["O", 0.5302, 0.3412, 0.6809], ["In", 0.5107, 0.6556, 0.6528], ["Hf", 0.9887, 0.8408, 0.9376]]}, "definitions": "The barrier for holes is the channel's valence edge less the insulator's, and that for electrons is the insulator's conduction edge less the channel's. By our own rule, the glass's valence edge passes over one filled level for every 20 anions, which in oxides usually puts it 0.2 to 0.7 eV under the highest, and with nitrogen can put it further. Its conduction edge passes over up to as many empty levels that are spread over fewer than ten atoms.", "run_times": ["r²SCAN and HSE06 on the channel's crystal (8 atoms): 8 s on 16 vCPUs (Intel Xeon).", "melt, quench and vibrations of the glass with PET-MAD, 6 runs (106 atoms): 1,119 to 2,034 s each on 4 vCPUs (AMD EPYC, Intel Xeon).", "r²SCAN relaxation of the glass in the DFT code, 6 runs (106 atoms): 276 to 663 s each on 16 vCPUs (AMD EPYC, Intel Xeon).", "levels of the glass in the DFT code, once with HSE06 and twice with dielectric-dependent PBE0, 6 runs (106 atoms): 383 to 657 s each on 16 vCPUs (AMD EPYC, Intel Xeon).", "melt and quench of the insulator on the channel with PET-MAD, 10 runs (286 atoms): 1,077 to 3,033 s each on 16 vCPUs (AMD EPYC).", "r²SCAN relaxation of the stack in the DFT code, 10 runs (382 atoms): 238 to 387 s each on 16 vCPUs (AMD EPYC, Intel Xeon)."]}